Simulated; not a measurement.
{"formula": "Cd2P3I", "space_group": "C2/c", "property": "second-order optical susceptibility", "method": {"name": "the symmetry of the structure as r²SCAN relaxed it, within 0.03 Å", "program": "dft", "known_error": "It is exact for that structure, but the relaxation can lose a weak distortion, and can't find one that the starting structure's symmetry forbids."}, "notes": ["The values leave out spin–orbit coupling.", "The remaining notes are on the crystal's structure and ground state.", "A measured crystal that otherwise matches it is reported with a distortion to a lower symmetry, which the calculated one lacks.", "The gap in r²SCAN is typically 20 to 30% too narrow, by our tests."], "structure": {"cell": {"a": 8.32, "b": 9.355, "c": 7.581, "beta": 99.5}, "sites": [["Cd", "8f", 0.2485, 0.1422, 0.221], ["P", "4e", 0, 0.305, 0.25], ["P", "8f", 0.1105, 0.4545, 0.461], ["I", "4e", 0, 0.8788, 0.25]], "relaxed_in": "r²SCAN", "starting_structure": "a measured one from the Crystallography Open Database"}, "values": {"powder_d_pm_per_V": 0.0, "largest_d_with_pump_and_harmonic_polarised_alike_pm_per_V": 0.0}, "ground_state": {"method": "r²SCAN", "program": "dft", "energy_above_hull_meV_per_atom": 4, "magnetic_order": "none"}, "notes_on_the_results": {"notes": ["It is zero, since the crystal has an inversion centre.", "The remaining notes are on the crystal's structure and ground state.", "The crystal's relaxation began in space group Cc with 12 atoms in the primitive cell, and ended within 0.03 Å of the higher symmetry of space group C2/c."]}}